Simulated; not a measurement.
{"title": "an adsorbed WOF taking F from the terrace, and leaving as WOF₂, on W(110) with 9 F on the cell's terrace", "sort": "a metal adatom's uptake of a ligand, and its desorption", "process": "chemical etching, by neutral molecules or atoms in a vacuum, with no ions, light or solvent", "equation": "*WOF + *F → WOF₂(g)", "notation": "A star marks an atom or group that is bound to the metal, and (g) one molecule in the gas. The adatom is written with every ligand that touches it, whether or not that also touches the terrace.", "surface": "W(110), with one W adatom as *WOF, and 9 further F on the terrace in each cell (8.0 per nm²). A learned potential relaxed 240 arrangements, and DFT 3 of the lowest that have just those ligands on the adatom, a further F near it and a whole terrace. The lowest that kept those ligands and the terrace in DFT began the search for paths. But the energies count from a form that r²SCAN+rVV10 puts about 0.48 eV lower. It came from a later check, which compared the minima that DFT had already met with any new ones that a learned potential proposed and DFT relaxed, with the further F at any distance. Another may be lower still.", "series": [{"series": "A metal's adatom takes a ligand from the terrace and desorbs (the element that it takes: F; the atoms of that element that it already has: 1; its other ligands, which are O atoms: 1; the atoms of that element on the cell's terrace: 9)", "what_changes": "the metal and its face", "here": "W on W(110)"}, {"series": "A metal's adatom takes a ligand from the terrace and desorbs (the metal and its face: W on W(110); the element that it takes: F; its other ligands, which are O atoms: 1; the atoms of that element on the cell's terrace: 9)", "what_changes": "the atoms of that element that it already has", "here": 1}, {"series": "A metal's adatom takes a ligand from the terrace and desorbs (the metal and its face: W on W(110); the element that it takes: F; the atoms of that element that it already has: 1; the atoms of that element on the cell's terrace: 9)", "what_changes": "its other ligands, which are O atoms", "here": 1}, {"series": "A metal's adatom takes a ligand from the terrace and desorbs (the metal and its face: W on W(110); the element that it takes: F; the atoms of that element that it already has: 1; its other ligands, which are O atoms: 1)", "what_changes": "the atoms of that element on the cell's terrace", "here": 9}], "method": {"slab": "The slab was cut from the bulk crystal, with 4 atomic layers. The lowest 2 are held at the bulk's places. For this record DFT relaxed all but the 32 held atoms of the slab's 76 (W₆₅OF₁₀), in a periodic cell of 10.95 by 10.95 Å at 109° (1.13 nm²) that is 22.5 Å high.", "dft": "Plane-wave PAW DFT, with a cutoff of 570 eV (around which the plane waves fade out), a 3×3 mesh of k-points centred on Γ, Gaussian smearing of 0.2 eV and a dipole correction. Each gas is one molecule in a box, at the same cutoff. Structures were converged on r²SCAN+rVV10's own forces, to 0.03 eV/Å unless a doubt says otherwise, by our optimiser, in which a learned potential only chooses the next point. Each energy is then a single point with a search for lower electronic states, magnetic ones included. The values in rev-vdW-DF2 and RPBE are such single points on r²SCAN+rVV10's structures, and not those methods' own minima or saddles. RPBE has no dispersion term, so can put a state that dispersion binds, as it does a large adsorbed molecule, far too high. The values on a finer k-mesh are single points on the same structures.", "search": "Paths were searched with the potential PET-MAD (PET-MAD-S 1.6, learned from r²SCAN without spin), with D3(BJ) added. From 6 choices of reacting atoms it relaxed 386 poses with the bonds half made, tried to climb from 22 of them to saddles, and drove the bonds from 40 other starts, and found 58 paths, repeats included. The choices were of these sorts: with F pulled along the terrace; with F pulled off the terrace. 8 of the lowest paths were then tried in DFT. The record gives the lowest, preferring those without side reactions. Each saddle has a negative curvature in DFT, and was followed down on both sides. A lower path, or another reaction altogether, may exist. Beside those counts, a second search from 52 new starts, with another learned potential, offered DFT two further paths. The path that is given came from it. A further search with the first potential set a terrace's F down all around the group, and pulled it in from 8 places where it came to rest. That gave no path, or none that looked clearly better, for DFT to follow.", "zero_point_terms": "They are harmonic, from the vibrations of 8 atoms at and around the reacting bonds, with all the others held.", "warnings": "The optimiser's points go through the program's interface for dynamics, which can warn of a trajectory's energy whenever the search jumps to an unrelated structure. A real change of electronic state at a given structure shows against its single point, and is then listed as a doubt."}, "known_errors": ["This sort of step hasn't been checked against measurements. In a related check of 14 measured bonds of H, O, Cl and I atoms to metals, r²SCAN+rVV10 overbound by a mean 12% (28% in the four with a halogen), where RPBE erred by 5%.", "In 25 such steps whose site and path were searched again, from other seeds and harder, the barrier moved by a mean 0.09 eV (16%). It fell by 0.1 to 0.2 eV in four, and rose by 0.1 to 0.5 eV in six. ", "Energies are electronic ones, extrapolated to no smearing, with no zero-point, thermal or entropy terms and no spin–orbit coupling. They hold for this slab and coverage, and the slab's size wasn't varied for this case.", "The adatom stands for one that a step edge, an ion or earlier etching has supplied, and the cost of making it isn't included. Real metals often etch through a thicker reacted layer, or as dimers and trimers, which weren't calculated."], "doubts": ["The leaving molecule has an open shell, for which semilocal DFT without spin–orbit coupling is less sure. That bears only on the energies to the gas.", "Some of these results are doubtful; see the notes after them."], "reacting_bonds": {"mechanism_searched": "The adatom binds one more F, which may also stay bound to the terrace. The path ends at the adsorbed WOF₂, if that has a minimum, and the desorption is then given only as an energy.", "bonds_to_form": ["W65–F68"], "bonds_free_to_break_or_stay": ["W61–F68", "W62–F68"]}, "outcome": "One saddle was found on the path. The step's largest rise is from the surface before the step to the products apart. The path's end is barely a minimum, and would hardly last. The barrier counts from before a move of 1.3 Å to the path's start, whose own saddle wasn't located. At the path's end the new ligand is on 2 terrace atoms.", "values": [{"quantity": "barrier"}, {"quantity": "reverse barrier"}, {"quantity": "largest rise", "definition": "Each method's own largest rise from one state to a later one, between the reactants and the products, among the states that it calculated. In r²SCAN+rVV10 it's from the surface before the step to the products apart.", "eV": {"r²SCAN+rVV10": 5.31, "rev-vdW-DF2": 4.51, "RPBE": 3.24, "r²SCAN+rVV10 on a finer k-mesh": 5.28}, "agreement": "The slab's 2 methods with dispersion span 0.80 eV, or 15% of r²SCAN+rVV10's value.", "zero_point_term_to_add_eV": {"r²SCAN+rVV10": -0.04}}, {"quantity": "reaction energy", "definition": "The energy of the products apart less that of the surface before the step. It's negative where the step releases energy. The surface after is the lowest of 3 relaxed forms.", "eV": {"r²SCAN+rVV10": 5.31, "rev-vdW-DF2": 4.51, "RPBE": 3.24, "r²SCAN+rVV10 on a finer k-mesh": 5.28}, "agreement": "The slab's 2 methods with dispersion agree on the sign, and span 0.80 eV, or 15% of r²SCAN+rVV10's value. RPBE, without dispersion, has the same sign as r²SCAN+rVV10.", "zero_point_term_to_add_eV": {"r²SCAN+rVV10": -0.04}}, {"quantity": "reaction energy before anything leaves", "definition": "The energy of the path's end less that of the surface before the step. The path's end may not be the adsorbed product's lowest form.", "eV": {"r²SCAN+rVV10": 1.3, "rev-vdW-DF2": 1.26, "RPBE": 1.43, "r²SCAN+rVV10 on a finer k-mesh": 1.31}, "agreement": "The slab's 2 methods with dispersion agree on the sign, and span 0.04 eV, or 3% of r²SCAN+rVV10's value. RPBE, without dispersion, has the same sign as r²SCAN+rVV10.", "zero_point_term_to_add_eV": {"r²SCAN+rVV10": -0.01}}, {"quantity": "desorption energy of what leaves", "definition": "The energy of the products apart less that of the path's end. It includes the surface's relaxation afterwards, and no barrier to it was searched for. The path's end may not be the adsorbed product's lowest form.", "eV": {"r²SCAN+rVV10": 4.01, "rev-vdW-DF2": 3.25, "RPBE": 1.8, "r²SCAN+rVV10 on a finer k-mesh": 3.97}, "agreement": "The slab's 2 methods with dispersion agree on the sign, and span 0.76 eV, or 19% of r²SCAN+rVV10's value. RPBE, without dispersion, has the same sign as r²SCAN+rVV10.", "zero_point_term_to_add_eV": {"r²SCAN+rVV10": -0.02}}, {"quantity": "reaction energy to the lowest adsorbed product found", "definition": "The energy of the lowest adsorbed product found, less that of the surface before the step. It came from a later check, which compared the minima that DFT had already met with any new ones that a learned potential proposed and DFT relaxed. No path to it is given. In it the adatom is on 4 terrace atoms, and has O at 1.87 Å (on 2 terrace atoms), F at 1.88 Å (clear of the terrace) and F at 1.98 Å (on 1 terrace atom).", "eV": {"r²SCAN+rVV10": 0.24, "rev-vdW-DF2": 0.31, "RPBE": 0.34, "r²SCAN+rVV10 on a finer k-mesh": 0.26}, "agreement": "The slab's 2 methods with dispersion agree on the sign, and span 0.07 eV, or 29% of r²SCAN+rVV10's value. RPBE, without dispersion, has the same sign as r²SCAN+rVV10."}, {"quantity": "desorption energy from the lowest adsorbed product found", "definition": "The energy of the products apart less that of this adsorbed product. No barrier to it was searched for.", "eV": {"r²SCAN+rVV10": 5.07, "rev-vdW-DF2": 4.2, "RPBE": 2.9, "r²SCAN+rVV10 on a finer k-mesh": 5.02}, "agreement": "The slab's 2 methods with dispersion agree on the sign, and span 0.87 eV, or 17% of r²SCAN+rVV10's value. RPBE, without dispersion, has the same sign as r²SCAN+rVV10."}], "notes": ["Where two minima follow each other on the path, the saddle between them wasn't located. They can differ in conformation or in bonding.", "In the surface after the step the other adsorbed F atoms are in the lowest arrangement that was relaxed for this record, so the energies to the gas include their rearranging."], "states": {"about": "All of these are r²SCAN+rVV10's, unless a key names another method. An atom's number is its place in the cell, and a bonded neighbour is any atom within about 1.3 times the sum of the covalent radii, which at a saddle can be a mere contact. Energies count from the surface before the step, with any arriving gas far away. An imaginary wavenumber is from DFT's curvature along a direction that the optimiser's model gave, so its size is a lower limit. Where a molecule has no bound empty level, its LUMO is a state of its box. A d band's centre is taken from 10 eV below the Fermi level to 5 eV above. The dipole is the whole cell's, and is positive where its positive end is on top.", "in_order": [{"state": "the surface before the step", "is": "a minimum", "energy_eV": 0.0, "lengths_Å": {"W65–F68": 4.32, "W61–F68": 2.07, "W62–F68": 2.11}, "bonded_neighbours_Å": {"W61": "F68 2.07, F69 2.11, 10 W at 2.64 to 3.40", "W62": "F72 2.06, F68 2.11, 10 W at 2.59 to 3.43", "W65": "O66 1.82, F67 1.87, W54 2.56, W49 2.58, W53 2.83, W50 3.14", "F68": "W61 2.07, W62 2.11"}, "bader_charges_e": {"W61": 0.55, "W62": 0.55, "W65": 1.11, "F68": -0.69}, "work_function_eV": 5.53, "d_band_centres_from_the_fermi_level_eV": {"W61": -0.4, "W62": -0.38, "W65": -0.18}, "dipole_e_Å": -0.28}, {"state": "the path's start", "is": "a minimum", "energy_eV": 0.48, "lengths_Å": {"W65–F68": 3.68, "W61–F68": 2.09, "W62–F68": 2.09}, "other_bonds_since_the_reactants": "W52–F74, W53–F70, W54–O66, W55–F73, W56–F70, W56–F73, W56–F74 and W60–F76 formed, and W55–F74, W57–F70, W58–F76, W59–F73, W60–F70 and W60–F73 parted"}, {"state": "intermediate 1", "is": "a minimum", "energy_eV": 1.31, "lengths_Å": {"W65–F68": 2.25, "W61–F68": 2.07, "W62–F68": 3.53}, "other_bonds_since_the_reactants": "W52–F74, W53–F70, W53–F71, W54–O66, W55–F73, W56–F70, W56–F73, W60–F69 and 1 more formed, and W55–F74, W57–F70, W58–F76, W59–F73, W60–F70 and W60–F73 parted"}, {"state": "the saddle", "is": "a saddle", "energy_eV": 1.33, "lengths_Å": {"W65–F68": 2.14, "W61–F68": 2.19, "W62–F68": 3.76}, "angles_deg": {"W61–F68–W65": 115, "W62–F68–W65": 93}, "imaginary_wavenumber_per_cm": 69, "bonded_neighbours_Å": {"W61": "F68 2.19, F69 2.33, 10 W at 2.61 to 3.32", "W62": "F72 2.12, 10 W at 2.61 to 3.16", "W65": "O66 1.87, F67 1.87, F68 2.14, W50 2.56, W49 2.58, W54 2.87, W53 3.30", "F68": "W65 2.14, W61 2.19"}, "bader_charges_e": {"W61": 0.4, "W62": 0.3, "W65": 1.38, "F68": -0.72}, "work_function_eV": 5.6, "dipole_e_Å": -0.32, "other_bonds_since_the_reactants": "W52–F74, W53–F70, W53–F71, W54–O66, W55–F73, W56–F70, W56–F73, W60–F69 and 1 more formed, and W55–F74, W57–F70, W58–F76, W59–F73, W60–F70 and W60–F73 parted"}, {"state": "the path's end", "is": "a minimum", "energy_eV": 1.3, "lengths_Å": {"W65–F68": 2.13, "W61–F68": 2.27, "W62–F68": 3.88}, "bonded_neighbours_Å": {"W61": "F68 2.27, F69 2.33, 10 W at 2.60 to 3.29", "W62": "F72 2.11, 10 W at 2.60 to 3.16", "W65": "O66 1.86, F67 1.87, F68 2.13, W49 2.57, W50 2.57, W54 2.84, W53 3.27", "F68": "W65 2.13, W61 2.27, W49 2.34"}, "bader_charges_e": {"W61": 0.33, "W62": 0.3, "W65": 1.37, "F68": -0.72}, "work_function_eV": 5.53, "dipole_e_Å": -0.28, "other_bonds_since_the_reactants": "W49–F68, W52–F74, W53–F70, W53–F71, W54–O66, W55–F73, W56–F70, W56–F73 and 2 more formed, and W55–F74, W57–F70, W58–F76, W59–F73, W60–F70 and W60–F73 parted"}, {"state": "the surface after the step", "is": "a minimum", "bonded_neighbours_Å": {"W61": "F72 2.11, 10 W at 2.58 to 3.19", "W62": "F70 2.11, 10 W at 2.58 to 3.19"}, "bader_charges_e": {"W61": 0.27, "W62": 0.27}, "work_function_eV": 5.33, "dipole_e_Å": -0.14}, {"state": "the leaving gas", "is": "a molecule of WOF₂", "lengths_Å": {"W65–F68": 1.83}, "bonded_neighbours_Å": {"W65": "O66 1.67, F67 1.83, F68 1.83", "F68": "W65 1.83"}, "bader_charges_e": {"W65": 2.13, "F68": -0.64}, "homo_lumo_gap_eV": {"r²SCAN+rVV10": 2.27}}]}, "structures": {"about": "Positions in Å of the reacting groups and the atoms that hold them, with the vacuum along +z. The minima and saddles are r²SCAN+rVV10's. The slab is periodic in its plane, so two bonded atoms may be printed a cell apart.", "the path's start": "W49 3.62 5.13 12.53; W50 2.82 7.80 12.67; W53 6.26 5.14 12.83; W54 5.50 7.80 12.64; W61 0.90 5.16 12.78; W62 0.14 7.79 12.79; W65 3.99 6.44 14.61; O66 5.87 6.55 14.34; F67 2.83 6.27 16.04; F68 0.32 6.41 14.36", "the saddle": "W49 3.63 5.08 12.52; W50 2.77 7.78 12.68; W53 6.24 5.18 12.89; W54 5.42 7.81 12.69; W61 0.90 5.31 12.76; W62 0.06 7.77 12.66; W65 3.79 6.51 14.66; O66 5.64 6.65 14.44; F67 2.97 6.91 16.30; F68 2.05 5.27 14.63", "the path's end": "W49 3.62 5.06 12.59; W50 2.78 7.79 12.69; W53 6.24 5.17 12.88; W54 5.44 7.82 12.67; W61 0.87 5.30 12.71; W62 0.06 7.77 12.67; W65 3.86 6.55 14.66; O66 5.70 6.71 14.43; F67 2.99 6.86 16.29; F68 2.27 5.15 14.49"}, "notes_on_the_results": {"doubts": ["The path's start lies 0.48 eV above the surface before the step. No path up to it was converged, so a higher saddle may lie there.", "Intermediate 1 lies 0.82 eV above the path's start. No path up to it was converged, so a higher saddle may lie there.", "By the path's start, W52–F74, W55–F73, W56–F73 and W56–F74 formed, and W55–F74 and W59–F73 parted too. The equation doesn't show that, and the energies include it.", "At the saddle none of the step's own bonds is clearly forming or breaking: each is either well beyond a bond's length or little changed by the unstable mode, in which F68 moves most. So it's either a very loose saddle or that of another motion on the way, such as a group's turning. Values that rest on it are this path's, and a better path may lie lower.", "The single point of the leaving gas, whose energy is the one used, lies 0.07 eV below the run that made its structure, so the two are probably in different electronic states.", "The single point of the leaving gas has a largest force of 0.51 eV/Å."]}, "run_times": ["search for an adatom's site with the learned potential PET-MAD and D3(BJ), 2 runs (76 atoms): 506 to 939 s each on 16 vCPUs (AMD EPYC, Intel Xeon).", "r²SCAN+rVV10 relaxation, with the learned potential PET-MAD choosing the steps, 13 runs (72 to 76 atoms): 94 to 1,249 s each on 16 vCPUs (AMD EPYC, AMD EPYC 9755, Intel Xeon).", "r²SCAN+rVV10 single point, with a search for lower electronic states, 17 runs (72 to 76 atoms): 565 to 2,718 s each on 16 vCPUs (AMD EPYC, AMD EPYC 9755, Intel Xeon, Intel Xeon Platinum 8259CL, Intel Xeon Platinum 8488C).", "r²SCAN+rVV10 relaxations of a molecule in the DFT code, from several shapes and spins (4 atoms): 680 s on 8 vCPUs (AMD EPYC).", "starts for a second search with the learned potential PET-MAD and D3(BJ), 2 runs (76 atoms): 157 to 164 s each on 8 vCPUs (AMD EPYC, Intel Xeon).", "searches for saddles and their ends with a learned potential, and not DFT, 2 runs (76 atoms): 31 to 32 s each on one shared H100.", "single points on a second search's paths with the learned potential PET-MAD and D3(BJ), 2 runs (76 atoms): 64 to 68 s each on 4 vCPUs (Intel Xeon).", "search for the step's paths with the learned potential PET-MAD and D3(BJ), 2 runs (76 atoms): 591 to 809 s each on 16 vCPUs (Intel Xeon).", "r²SCAN+rVV10 search for saddles and their ends in the DFT code, with the learned potential PET-MAD choosing the steps (76 atoms): 10,615 s on 16 vCPUs (AMD EPYC).", "relaxations with the learned potential PET-MAD and D3(BJ) (72 atoms): 470 s on 8 vCPUs (AMD EPYC).", "r²SCAN+rVV10 relaxation of a molecule in the DFT code, with the learned potential PET-MAD choosing the steps, 2 runs (4 atoms): 31 to 74 s each on 8 vCPUs (AMD EPYC, Intel Xeon).", "r²SCAN+rVV10 single point of a molecule in the DFT code, with a search for lower electronic states, 3 runs (4 atoms): 94 to 147 s each on 8 vCPUs (AMD EPYC).", "rev-vdW-DF2 single point of a molecule in the DFT code, with a search for lower electronic states (4 atoms): 48 s on 8 vCPUs (AMD EPYC).", "RPBE single point of a molecule in the DFT code, with a search for lower electronic states (4 atoms): 97 s on 8 vCPUs (AMD EPYC).", "rev-vdW-DF2 single point, with a search for lower electronic states, 2 runs (76 atoms): 549 to 714 s each on 16 vCPUs (AMD EPYC 9755).", "RPBE single point, with a search for lower electronic states, 2 runs (76 atoms): 474 to 546 s each on 16 vCPUs (AMD EPYC 9755, Intel Xeon 6975P-C).", "r²SCAN+rVV10 single point, with a search for lower electronic states, 2 runs (76 atoms): 1,209 to 1,989 s each on 32 vCPUs (AMD EPYC 9755, Intel Xeon Platinum 8259CL).", "rev-vdW-DF2 single points on 3 structures in the DFT code, with a search for lower electronic states (76 atoms): 2,064 s on 16 vCPUs (AMD EPYC).", "RPBE single points on 3 structures in the DFT code, with a search for lower electronic states (76 atoms): 2,140 s on 16 vCPUs (Intel Xeon).", "r²SCAN+rVV10 single points on 3 structures in the DFT code, with a search for lower electronic states (76 atoms): 1,808 s on 32 vCPUs (AMD EPYC).", "r²SCAN+rVV10 force constants by finite differences in the DFT code, 4 runs (72 to 76 atoms): 1,372 to 4,821 s each on 16 vCPUs (AMD EPYC, AMD EPYC 9755, Intel Xeon).", "r²SCAN+rVV10 force constants by finite differences in the DFT code (4 atoms): 82 s on 8 vCPUs (AMD EPYC).", "search for paths from an adatom's other sides with the learned potential PET-MAD and D3(BJ) (76 atoms): 913 s on 16 vCPUs (AMD EPYC)."]}